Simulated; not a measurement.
{"material": "amorphous SiO₂/largely crystalline HfO₂ with an oxide layer of 75% Sn and 25% Y", "family": "dipole layers between amorphous silica and largely crystalline hafnia", "design": {"dopant": "Sn", "codopant": "Y", "share": 25}, "added_cations_1e14_per_cm2": {"Sn": 5.44, "Y": 1.81}, "method": "Learned potentials made this structure. NEP89 quenched the two films, and PET-MAD relaxed them, and then, with every mass set to 25 u, melted the middle of the stack at 5000 K, held it at 3200 K for 4.5 ps, cooled it to 1400 K in 9 ps and then to 100 K, and relaxed it. r²SCAN at 500 eV (PAW, Γ point, dipole correction) then relaxed it for up to 12 steps, towards 0.12 eV/Å. Atoms tagged 0 stayed where the potentials put them, and those tagged 2 moved as one body. The undoped stacks' and crystalline oxides' values were calculated beforehand in the DFT code, with the same PAW files. A threshold shift is the vacuum step of a blank, which is the same stack with a layer of HfO₂, less this stack's.", "check_against_measurements": "This method missed its check: for six elements, differences between mean shifts were 0.32 V off, where 0.25 was allowed and predicting no change gives 0.44. That supports a large change's direction, and not its size. The other quantities are unchecked. No measured shift was compared for Sn. Measured with Y alone, in other stacks: −0.14 V for 0.1 nm of its oxide, and −0.22 V for 0.7 nm (Zheng et al., IEEE Transactions on Electron Devices, 2022).", "limits": "There is no silicon channel, gate metal or fixed charge, and the layer was put at the interface by hand. The potentials have no explicit long-range electrostatics. PET-MAD's energies favour large dipoles more than r²SCAN's do, so it probably exaggerates differences between layers. The slab's free faces can set its gap. The melt's height is fixed by an assumed volume for each oxide, which the added thickness mostly repeats.", "note": "This is one small glass. Its step scatters from glass to glass by 0.6 to 1.2 V, depending on the layer, so only the mean of many is a prediction. A state's shares are as the DFT code divides it among the atoms, and another division would give other shares.", "zero_of_the_shifts": "The blank only adds HfO₂ to HfO₂, which should shift nothing, yet its vacuum step lies 0.26 ± 0.05 V from that of the stack with no layer, for an unknown cause. So the zero of these shifts is unsure by about that much, and those from the blank were mostly more negative than the measured ones. This layer's mean shift is negative from the blank and positive from the stack with no layer, so the calculation doesn't show which way it moves a threshold.", "threshold_shift_of_all_cells_V": {"mean": -0.056, "standard_error": 0.067, "cells": 123, "mean_from_the_stack_with_no_layer": 0.187}, "left_out_of_the_mean_because": "the gap was under 0.2 eV", "r2SCAN": {"vacuum_step_hafnia_less_silica_eV": -1.477, "slab_gap_eV": 0.007, "highest_filled_state_shares": {"Si": 0.01, "O": 0.9, "Hf": 0.03, "Sn": 0.06, "Y": 0.0}, "lowest_empty_state_shares": {"Si": 0.01, "O": 0.96, "Hf": 0.02, "Sn": 0.01, "Y": 0.0}, "threshold_shift_V": -0.665, "largest_force_left_eV_per_angstrom": 1.082, "dopants": {"Sn": {"effective_coordination_number": 5.1, "oxygen_bond_angstrom": 2.048, "share_of_its_oxygens_on_Si": 0.44, "share_of_its_oxygens_on_Hf": 0.69}, "Y": {"effective_coordination_number": 6.07, "oxygen_bond_angstrom": 2.3, "share_of_its_oxygens_on_Si": 0.5, "share_of_its_oxygens_on_Hf": 0.64}}, "Si_O_Si_bridges": 38, "oxygens_on_one_Si": 20, "O_O_bonds": 0}, "structure_from_the_learned_potentials": {"cell_angstrom": [10.5, 10.5, 29.0], "elements": "Si Si O O O Si O Si Si O O Si O O Si O O O O O O Si O O Si Si Si Si O O O Si O O O O Si O Si O O O O O Si O O O Si O O Si O Si O O Si O O O Si O Si O O O O O Si O Si O Hf O Hf O O O O O O O O O Hf Hf Hf Hf O O O O O O O Hf Hf Hf O O O O O Hf Hf O O O O Hf O Hf O O O Hf O Hf Hf O Hf O O Hf O O O O Hf Hf Hf O Hf O O O O O Hf O Hf O O O O O O Sn O O O O Sn O O Y Sn Sn Sn O O O O Sn O Y O", "tags": "11010011101110000100101101000010011000100000001101111100010111110011101111111111112121212122211211222122222122221212212212121221212111212111122211111111111111111111111", "positions_angstrom": [[1.146, 3.524, 16.655], [5.668, 7.505, 9.477], [6.332, 1.3, 5.118], [1.912, 5.677, 9.712], [5.314, 8.679, 8.326], [4.929, 1.329, 5.972], [2.922, 7.489, 13.619], [9.697, 3.648, 9.734], [2.792, 3.89, 12.683], [9.841, 3.925, 6.846], [8.408, 2.319, 15.232], [0.046, 2.803, 12.409], [9.984, 5.172, 10.173], [1.359, 10.039, 5.365], [8.41, 9.022, 7.313], [3.289, 8.158, 5.546], [5.456, 6.79, 6.342], [8.036, 4.961, 15.12], [3.045, 9.826, 7.558], [9.927, 9.384, 6.884], [4.462, 6.439, 9.872], [8.284, 3.799, 7.307], [5.543, 0.011, 12.235], [1.418, 3.498, 11.872], [10.483, 0.13, 6.01], [0.392, 9.085, 11.289], [7.74, 1.018, 5.893], [6.879, 6.454, 7.036], [4.402, 2.863, 6.052], [0.426, 1.409, 6.88], [3.874, 4.571, 11.722], [3.821, 6.833, 6.325], [3.861, 0.31, 5.282], [2.048, 4.876, 16.649], [10.183, 4.007, 16.072], [8.003, 7.577, 6.708], [0.567, 2.962, 7.272], [3.082, 6.84, 7.803], [1.753, 6.409, 13.546], [7.867, 2.301, 6.879], [8.279, 9.181, 8.905], [9.19, 0.723, 5.139], [6.716, 6.516, 8.656], [3.444, 5.372, 5.698], [4.472, 10.071, 8.331], [1.948, 3.514, 6.697], [5.457, 2.351, 10.825], [4.522, 0.063, 9.89], [2.856, 9.693, 5.928], [0.773, 7.914, 18.323], [9.57, 2.729, 11.068], [3.313, 5.77, 8.971], [5.78, 8.17, 10.92], [4.43, 1.183, 16.883], [8.104, 3.951, 8.899], [0.556, 2.949, 8.89], [3.469, 4.04, 6.648], [3.417, 2.564, 13.365], [7.447, 10.14, 6.675], [0.595, 2.882, 18.132], [9.06, 3.76, 14.916], [2.32, 4.92, 13.863], [0.637, 6.235, 10.567], [1.076, 6.255, 12.101], [3.98, 4.497, 8.153], [5.157, 0.792, 7.506], [0.081, 7.726, 10.339], [0.487, 1.457, 13.196], [5.738, 0.792, 10.822], [7.414, 4.981, 6.611], [8.4, 9.852, 10.365], [1.938, 9.363, 11.038], [9.536, 9.279, 18.178], [0.072, 5.554, 18.119], [7.651, 1.271, 19.674], [9.719, 3.764, 13.435], [2.403, 8.182, 16.421], [8.152, 8.81, 11.57], [10.498, 8.893, 12.88], [4.165, 7.972, 18.462], [6.022, 7.91, 20.249], [9.418, 0.175, 19.736], [2.407, 9.603, 23.873], [5.581, 9.072, 16.317], [2.405, 2.919, 22.347], [7.64, 6.568, 19.701], [5.904, 8.168, 22.353], [2.426, 9.159, 18.579], [4.155, 6.764, 21.867], [5.876, 2.622, 20.173], [9.407, 9.599, 23.878], [7.655, 9.286, 22.06], [2.404, 1.542, 23.82], [7.474, 7.822, 18.039], [9.48, 10.019, 16.17], [4.157, 0.253, 23.445], [4.128, 1.466, 19.768], [7.448, 6.519, 16.203], [2.406, 6.793, 23.823], [0.656, 9.286, 22.057], [0.658, 6.765, 21.866], [7.905, 5.292, 17.975], [0.655, 4.036, 22.055], [5.905, 2.919, 22.347], [7.656, 0.252, 23.446], [2.403, 4.351, 23.874], [7.654, 6.766, 21.867], [5.922, 1.492, 16.379], [4.154, 1.515, 21.863], [7.656, 5.502, 23.446], [0.658, 1.514, 21.862], [9.406, 2.918, 22.347], [9.555, 7.518, 16.443], [5.907, 4.347, 23.876], [5.906, 0.124, 19.772], [4.155, 5.503, 23.448], [7.657, 1.514, 21.863], [7.725, 0.643, 15.893], [0.656, 5.502, 23.445], [9.406, 6.789, 23.82], [0.763, 1.37, 19.672], [4.156, 4.037, 22.059], [2.342, 7.996, 20.286], [9.406, 8.168, 22.351], [0.572, 6.82, 14.611], [4.159, 9.289, 22.056], [9.406, 1.538, 23.816], [9.314, 5.344, 20.217], [2.407, 8.169, 22.35], [3.833, 8.886, 15.158], [0.656, 0.253, 23.443], [2.486, 0.145, 19.981], [4.116, 6.519, 19.823], [4.113, 0.038, 18.052], [5.905, 9.597, 23.881], [5.742, 5.719, 16.558], [9.406, 4.349, 23.874], [5.765, 5.41, 19.546], [9.539, 8.618, 14.624], [9.497, 2.636, 20.226], [0.639, 6.49, 19.814], [5.907, 1.537, 23.815], [7.656, 4.037, 22.057], [5.903, 6.788, 23.822], [3.584, 0.524, 15.682], [9.327, 7.93, 20.054], [2.43, 2.602, 20.257], [6.808, 8.964, 12.959], [0.8, 10.423, 18.147], [7.869, 2.667, 18.198], [5.149, 8.349, 13.721], [4.132, 2.476, 17.864], [5.836, 4.225, 11.416], [7.899, 10.159, 14.17], [7.826, 7.632, 14.365], [3.763, 8.926, 11.943], [0.958, 6.62, 16.606], [9.37, 4.004, 18.647], [5.892, 9.118, 18.35], [2.828, 9.983, 13.692], [2.432, 5.543, 19.651], [1.713, 2.293, 15.832], [7.272, 0.528, 10.322], [2.23, 1.268, 14.225], [7.662, 10.418, 17.929], [5.981, 3.996, 17.852], [9.95, 10.261, 10.598]]}, "structure_after_r2SCAN": {"cell_angstrom": [10.5, 10.5, 29.0], "elements": "Si Si O O O Si O Si Si O O Si O O Si O O O O O O Si O O Si Si Si Si O O O Si O O O O Si O Si O O O O O Si O O O Si O O Si O Si O O Si O O O Si O Si O O O O O Si O Si O Hf O Hf O O O O O O O O O Hf Hf Hf Hf O O O O O O O Hf Hf Hf O O O O O Hf Hf O O O O Hf O Hf O O O Hf O Hf Hf O Hf O O Hf O O O O Hf Hf Hf O Hf O O O O O Hf O Hf O O O O O O Sn O O O O Sn O O Y Sn Sn Sn O O O O Sn O Y O", "tags": "11010011101110000100101101000010011000100000001101111100010111110011101111111111112121212122211211222122222122221212212212121221212111212111122211111111111111111111111", "positions_angstrom": [[1.256, 3.534, 16.446], [5.7, 7.518, 9.457], [6.332, 1.3, 5.118], [1.948, 5.677, 9.732], [5.314, 8.679, 8.326], [4.929, 1.329, 5.972], [3.026, 7.428, 12.891], [9.701, 3.697, 9.674], [2.886, 3.854, 12.353], [9.841, 3.925, 6.846], [8.581, 2.064, 15.084], [0.102, 2.805, 12.314], [9.95, 5.275, 9.931], [1.359, 10.039, 5.365], [8.41, 9.022, 7.313], [3.289, 8.158, 5.546], [5.456, 6.79, 6.342], [7.961, 4.674, 15.109], [3.045, 9.826, 7.558], [9.927, 9.384, 6.884], [4.454, 6.532, 9.866], [8.284, 3.799, 7.307], [5.677, -0.014, 12.228], [1.448, 3.483, 11.698], [10.483, 0.13, 6.01], [0.536, 9.208, 11.127], [7.74, 1.018, 5.893], [6.879, 6.454, 7.036], [4.402, 2.863, 6.052], [0.426, 1.409, 6.88], [3.9, 4.434, 11.272], [3.821, 6.833, 6.325], [3.861, 0.31, 5.282], [2.118, 4.901, 16.243], [10.18, 3.923, 16.087], [8.003, 7.577, 6.708], [0.567, 2.962, 7.272], [3.082, 6.84, 7.803], [1.85, 6.391, 13.187], [7.867, 2.301, 6.879], [8.279, 9.181, 8.905], [9.19, 0.723, 5.139], [6.716, 6.516, 8.656], [3.444, 5.372, 5.698], [4.472, 10.071, 8.331], [1.948, 3.514, 6.697], [5.565, 2.331, 10.814], [4.616, 0.051, 9.904], [2.856, 9.693, 5.928], [1.015, 8.061, 18.018], [9.542, 2.843, 11.05], [3.339, 5.779, 8.975], [5.908, 8.134, 10.929], [4.7, 1.449, 16.72], [8.104, 3.951, 8.899], [0.556, 2.949, 8.89], [3.469, 4.04, 6.648], [3.52, 2.553, 13.071], [7.447, 10.14, 6.675], [0.909, 2.993, 17.992], [9.108, 3.554, 14.881], [2.555, 4.961, 13.513], [0.615, 6.266, 10.441], [0.747, 6.103, 12.038], [3.98, 4.497, 8.153], [5.157, 0.792, 7.506], [0.315, 7.836, 10.2], [0.607, 1.417, 12.997], [5.854, 0.779, 10.816], [7.414, 4.981, 6.611], [8.492, 9.87, 10.324], [2.05, 9.662, 10.895], [9.756, 9.488, 18.197], [0.476, 5.646, 17.975], [7.89, 1.511, 19.547], [9.884, 3.716, 13.468], [2.76, 8.283, 16.21], [8.311, 8.778, 11.503], [10.669, 8.952, 12.708], [4.478, 8.214, 18.236], [6.303, 8.131, 20.054], [9.688, 0.41, 19.671], [2.691, 9.835, 23.691], [6.066, 9.598, 16.17], [2.689, 3.15, 22.166], [7.906, 6.732, 19.519], [6.188, 8.399, 22.171], [2.672, 9.372, 18.377], [4.439, 6.996, 21.685], [6.136, 2.844, 19.956], [9.69, 9.831, 23.696], [7.938, 9.518, 21.879], [2.688, 1.774, 23.638], [7.78, 7.998, 17.86], [9.567, 9.791, 16.062], [4.441, 0.485, 23.263], [4.378, 1.668, 19.585], [7.733, 6.438, 15.995], [2.689, 7.025, 23.641], [0.939, 9.518, 21.876], [0.942, 6.997, 21.684], [8.203, 5.441, 17.829], [0.939, 4.268, 21.873], [6.189, 3.151, 22.166], [7.94, 0.484, 23.264], [2.687, 4.583, 23.692], [7.937, 6.998, 21.685], [6.242, 1.802, 16.426], [4.438, 1.747, 21.682], [7.94, 5.734, 23.264], [0.942, 1.746, 21.68], [9.689, 3.15, 22.165], [9.716, 7.199, 16.055], [6.19, 4.579, 23.695], [6.113, 0.354, 19.592], [4.439, 5.734, 23.266], [7.94, 1.746, 21.681], [7.759, 0.414, 15.793], [0.94, 5.734, 23.263], [9.69, 7.021, 23.638], [1.024, 1.558, 19.534], [4.44, 4.269, 21.878], [2.585, 8.211, 20.053], [9.689, 8.4, 22.17], [0.946, 7.008, 14.424], [4.442, 9.521, 21.874], [9.689, 1.77, 23.634], [9.631, 5.586, 19.995], [2.69, 8.401, 22.168], [4.189, 9.206, 15.136], [0.94, 0.485, 23.262], [2.751, 0.342, 19.818], [4.46, 6.752, 19.637], [4.291, 0.256, 17.816], [6.189, 9.828, 23.7], [5.923, 5.899, 16.54], [9.69, 4.581, 23.693], [6.08, 5.629, 19.388], [9.651, 8.545, 14.408], [9.784, 2.872, 20.057], [0.961, 6.706, 19.636], [6.19, 1.769, 23.633], [7.94, 4.269, 21.876], [6.186, 7.02, 23.641], [3.981, 0.844, 15.396], [9.652, 8.162, 19.869], [2.698, 2.818, 20.071], [6.896, 8.823, 12.832], [1.022, 10.59, 18.018], [8.152, 2.862, 18.087], [5.241, 8.349, 13.757], [4.296, 2.716, 17.694], [5.903, 4.252, 11.129], [8.045, 9.976, 14.026], [7.953, 7.46, 14.125], [3.847, 9.05, 11.8], [1.221, 6.732, 16.389], [9.67, 4.163, 18.455], [6.21, 9.311, 18.26], [2.916, 9.952, 13.698], [2.771, 5.775, 19.453], [1.743, 2.282, 15.605], [7.382, 0.551, 10.325], [2.347, 1.319, 14.012], [7.962, 10.601, 17.898], [6.263, 4.056, 17.717], [10.024, 10.344, 10.492]]}, "run_times": ["melt and quench of 2 cells with the learned potential PET-MAD, 64 runs (167 atoms): 2,192 to 5,399 s each on 4 vCPUs (AMD EPYC, Intel Xeon).", "r²SCAN relaxation, 127 runs (167 atoms): 117 to 1,279 s each on 16 vCPUs (AMD EPYC, Intel Xeon).", "HSE06 single point, 4 runs (167 atoms): 496 to 995 s each on 16 vCPUs (AMD EPYC, Intel Xeon)."]}